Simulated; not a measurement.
{"formula": "Cs2TlLuF6", "space_group": "Fm-3m", "property": "effective masses", "method": {"name": "r²SCAN without spin–orbit coupling or phonons, as the bare bands' conductivity masses, averaged over each edge's carriers at 300 K", "program": "The DFT code and BoltzTraP2 26.3.1", "known_error": "Without spin–orbit coupling, masses in compounds of Tl, Pb, Bi, Po or At can be far off, and in our tests on two lead chalcogenides were about four times the measured ones or more."}, "notes": ["The distance to the next band is the least at one k-point, among the states within 0.1 eV of the edge.", "Spin–orbit coupling on its heavy atoms can change the masses markedly.", "r²SCAN puts lutetium's filled 4f level too high, so it may form the valence top here or mix into it, where a real crystal's doesn't.", "Coordinates of k are in the reciprocal axes of the conventional cell.", "The remaining notes are on the crystal's structure and ground state.", "Without spin–orbit coupling, the gap in r²SCAN of a halide of Tl or Pb is typically about 10% too narrow.", "With spin–orbit coupling a gap in r²SCAN is usually too narrow, so it needn't be nearer the real one than the gap without."], "structure": {"cell": {"a": 9.57}, "sites": [["Cs", "8c", 0.25, 0.25, 0.25], ["Tl", "4a", 0, 0, 0], ["Lu", "4b", 0.5, 0.5, 0.5], ["F", "24e", 0.278, 0, 0]], "relaxed_in": "r²SCAN", "starting_structure": "a guess, made by putting other elements into another crystal's structure, and relaxing or resizing it with learned potentials"}, "values": {"electron_mass_mₑ": 0.88, "electron_density_of_states_mass_mₑ": 2.8, "effective_density_of_conduction_states_at_300_K_per_cm3": 1.2e+20, "conduction_bottom_at": "near k = (0.47, 0, 0)", "distance_to_the_next_conduction_band_eV": 0.48, "hole_mass_mₑ": 1.1, "hole_density_of_states_mass_mₑ": 2.7, "effective_density_of_valence_states_at_300_K_per_cm3": 1.1e+20, "valence_top_at": "L", "distance_to_the_next_valence_band_eV": 0.93}, "ground_state": {"method": "r²SCAN", "program": "dft", "energy_above_hull_meV_per_atom": 8, "magnetic_order": "none"}, "run_times": {"this_property": ["r²SCAN single point with band energies, 3 runs (10 atoms, 4×4×4 k-mesh): from 6 s (bands at 1 k-point) to 12 s (bands at 92 k-points) on 4 vCPUs, summing to 26 s.", "r²SCAN single point with band energies, 3 runs (10 atoms, 4×4×4 k-mesh): from 6 s (bands at 197 k-points) to 11 s (bands at 320 k-points) on 16 vCPUs (AMD EPYC), summing to 28 s.", "BoltzTraP2, band interpolation and Boltzmann transport (10 atoms, 4 bands, 269 irreducible k-points): 4 s on 4 vCPUs (AMD EPYC).", "Together these used 9.5 vCPU-minutes."]}}